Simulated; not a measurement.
{"formula": "CoPt4", "space_group": "R-3m", "property": "magnetic ground state among collinear orders", "method": {"name": "r²SCAN", "program": "dft", "known_error": "On metals of V to Ni other than oxides and halides in our tests, it told rightly whether a magnet has a net moment or is an antiferromagnet in 82 of 96, made strong magnets' net moments 14% too large on average, and gave moments to 13 of 22 that have no magnetic order. Its competing phases and elements may have used any of our builds. Put on one zero, their energies agreed within 0.13 meV per atom in nine of ten, but about one magnetic run in fifty ended in another state."}, "notes": ["The moments are spins alone, and a site's is that within a sphere whose radius is about 0.4 of its atom's shortest bond.", "A label such as Pt1 counts that element's sites, in the structure's order.", "The values with spin–orbit coupling rest on a further run, with no atom moved and the spins started along c. All the others leave it out.", "r²SCAN puts the magnetic metals Cr, Fe and Co too low in energy beside many of their compounds, so one that has been made can seem unstable, most of all where that element is among its competing phases.", "Plain r²SCAN's moments in the antiferromagnetic metals that we tested were about right where the measured ones are large, but 1 to 2 μB too high where those are about 2 μB or less. Plain r²SCAN also gives moments, small or large, to many metals that have no magnetic order."], "caution": "Some of these results are doubtful; see the notes after them.", "values": {"magnetic_order": "antiferromagnetic", "kind_of_order_is_decided_in_this_method": false, "net_moment_μB_per_formula_unit": 0.0, "site_moments_μB": {"Co": [2.21, -2.21], "Pt1": [0.06, -0.06], "Pt2": [0.33, -0.33]}, "with_spin_orbit": {"sizes_of_spin_moments_μB": {"Co": 2.19, "Pt": {"from": 0.08, "to": 0.32}}}, "without_it_on_the_same_k_points": {"sizes_of_spin_moments_μB": {"Co": 2.22, "Pt": {"from": 0.05, "to": 0.3}}}, "list_of_orders": [{"order": "the ground state's order (spins opposed in none of the Co–Co pairs at 2.73 Å and all at 11.41 Å)", "energy_meV_per_magnetic_atom": -4.0}, {"order": "parallel spins", "energy_meV_per_magnetic_atom": 0}, {"order": "spins opposed in none of the Co–Co pairs at 2.73 Å and half at 11.41 Å", "energy_meV_per_magnetic_atom": 2.3}, {"order": "spins opposed in 1/3 of the Co–Co pairs at 2.73 Å and 1/6 at 11.41 Å", "energy_meV_per_magnetic_atom": 133}]}, "structure": {"cell": {"a": 2.734, "c": 33.827}, "sites": [["Co", "3a", 0, 0, 0], ["Pt", "6c", 0, 0, 0.2015], ["Pt", "6c", 0, 0, 0.3945]], "relaxed_in": "r²SCAN", "starting_structure": "a calculated one from the Alexandria database"}, "ground_state": {"method": "r²SCAN", "program": "dft", "energy_above_hull_meV_per_atom": 54}, "notes_on_the_results": {"notes": ["By their coarse meshes of k-points, the list's energies can be several meV off.", "Another structure of this formula, one from Alexandria in space group I4/mmm, lies 21 meV per atom below the crystal.", "The magnetic order is undecided, since the lowest states are too close to rank with confidence. One of them has a net moment of 3.0 μB per formula unit, and the values are for another. Spins are parallel out to 10.94 Å, and opposed in all of the Co–Co pairs at 11.39 Å and in all at 11.71 Å. The spins form alternating (001) layers, 11.3 Å apart.", "This is the lowest state found from ten collinear starts. The list's distances and energies, per Co, are from rougher runs with fewer k-points, on the structure relaxed from parallel spins. With the two compared states relaxed and with the full k-points, this state lies 1.6 meV per Co below parallel spins. The list leaves out further states, from +136 up."]}}